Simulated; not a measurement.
{"formula": "AcAu3Sc4O12", "space_group": "Im-3", "property": "effective masses", "method": {"name": "r²SCAN without spin–orbit coupling or phonons, as the bare bands' conductivity masses, averaged over each edge's carriers at 300 K", "program": "The DFT code and BoltzTraP2 26.3.1", "known_error": "We have no test on the edges of a gap that may lie between d levels, whose masses depend strongly on the functional."}, "notes": ["The distance to the next band is the least at one k-point, among the states within 0.1 eV of the edge.", "Coordinates of k are in the reciprocal axes of the conventional cell.", "The remaining notes are on the crystal's structure and ground state.", "In our tests on compounds of Rh, Ir, Pd, Pt or Au with oxygen or a halogen, the gap in r²SCAN was typically 30 to 50% narrower than HSE06's, which may itself be too wide."], "structure": {"cell": {"a": 7.885}, "sites": [["Au", "6b", 0, 0.5, 0.5], ["Sc", "8c", 0.25, 0.25, 0.25], ["Ac", "2a", 0, 0, 0], ["O", "24g", 0, 0.1668, 0.3042]], "relaxed_in": "r²SCAN", "starting_structure": "a calculated one from the Alexandria database"}, "values": {"electron_mass_mₑ": 1.4, "electron_density_of_states_mass_mₑ": 3.0, "effective_density_of_conduction_states_at_300_K_per_cm3": 1.3e+20, "conduction_bottom_at": "Γ", "distance_to_the_next_conduction_band_eV": 0.0, "hole_mass_mₑ": 1.7, "hole_density_of_states_mass_mₑ": 8.9, "effective_density_of_valence_states_at_300_K_per_cm3": 6.7e+20, "valence_top_at": "near k = (0.44, 0, 0)", "distance_to_the_next_valence_band_eV": 0.09}, "ground_state": {"method": "r²SCAN", "program": "dft", "energy_above_hull_meV_per_atom": 0, "magnetic_order": "none"}, "notes_on_the_results": {"notes": ["Three bands meet at the conduction bottom, to within 5 meV."]}, "run_times": {"this_property": ["r²SCAN single point with band energies (20 atoms, 32 k-points, bands at 18 k-points): 16 s on 4 vCPUs (Intel Xeon).", "r²SCAN single point with band energies, 5 runs (20 atoms, 32 k-points): from 15 s (bands at 116 k-points) to 43 s (bands at 320 k-points) on 16 vCPUs (Intel Xeon), summing to 2.5 min.", "BoltzTraP2, band interpolation and Boltzmann transport (20 atoms, 6 bands, 498 irreducible k-points): 14 s on 4 vCPUs (Intel Xeon).", "Together these used 41 vCPU-minutes."]}}